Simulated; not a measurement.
{"formula": "Ni5Pt6As", "space_group": "Immm", "property": "orbital make-up of the electronic states", "method": {"name": "r²SCAN, with Löwdin's projections of the states", "program": "our DFT code", "known_error": "In our tests on 61 crystals, our DFT code and VASP agreed within 0.05 eV on a centre and 1 point on a share nine times in ten, but another choice of orbitals often changes a share by 10 to 60% of itself, and typically moves a centre by 0.1 eV, or by 0.3 for an early metal's d and 0.7 for a metal's p."}, "notes": ["Our DFT code projects the states on free atoms' orbitals, made orthogonal by Löwdin's method, and our own script averages over energy, so counts and shares are approximate.", "A shell's centre is the mean energy of the middle 80% of its filled states, over all its element's atoms, and its marks are the means around their 10% and 90% points. Its count includes its share of the bonds, so a formally empty shell has one too.", "Energies are from the Fermi level, and states are counted down to −12 eV, or −17 for As 4s and As 4p. A shell may have gaps between its marks, so its centre is a mean and needn't be a level. Weight in a distant band can pull a mark far out, and the centre too.", "Densities of states are of both spins, and are converged to about 5%, except beside narrow peaks and in dips. Those at the Fermi level are averaged over about 0.1 eV, so beside a steep edge they take in its tail.", "The rest of the states lies in shells that aren't named, such as most elements' outer s, or in no orbital, as between the atoms. Most metals' empty p shells aren't projected on, so their neighbours' counts and shares take in part of that weight.", "These states are calculated without spin–orbit coupling, which would split Pt 5d.", "The remaining notes are on the crystal's structure and ground state.", "r²SCAN can give a metal moments that are too large, or that the real one lacks, and can choose the wrong order."], "values": {"filled_shells": {"Ni 3d": {"electrons_per_atom": 8.7, "centre_eV": -1.98, "lower_mark_eV": -4.3, "upper_mark_eV": -0.5}, "Pt 5d": {"electrons_per_atom": 9.0, "centre_eV": -3.76, "lower_mark_eV": -6.1, "upper_mark_eV": -1.1}, "As 4s": {"electrons_per_atom": 1.7, "centre_eV": -11.97, "lower_mark_eV": -13.6, "upper_mark_eV": -2.4}, "As 4p": {"electrons_per_atom": 3.4, "centre_eV": -5.75, "lower_mark_eV": -8.1, "upper_mark_eV": -1.6}}, "states_at_the_fermi_level_per_eV_per_atom": 0.86, "mean_states_per_eV_per_atom_in_ranges_from_the_fermi_level": {"−1.5 to 0 eV": 1.48, "−0.3 to 0 eV": 1.01, "0 to 0.3 eV": 0.74, "0 to 1.5 eV": 0.57}, "shares_at_the_fermi_level_percent": {"Ni 3d": 61, "Pt 5d": 29, "As 4p": 2, "As 4s": 1, "the rest": 8}, "states_at_the_fermi_level_per_eV_per_atom_of_its_element": {"Ni 3d": 1.25, "Pt 5d": 0.5, "As 4s": 0.061, "As 4p": 0.22}}, "structure": {"cell": {"a": 3.897, "b": 7.153, "c": 11.628}, "sites": [["Ni", "2a", 0, 0, 0], ["Ni", "4i", 0, 0, 0.3247], ["Ni", "4j", 0.5, 0, 0.1653], ["Pt", "4h", 0, 0.2552, 0.5], ["Pt", "8l", 0, 0.2528, 0.1675], ["As", "2d", 0.5, 0, 0.5]], "relaxed_in": "r²SCAN", "starting_structure": "a calculated one from the Alexandria database"}, "ground_state": {"method": "r²SCAN", "program": "our DFT code", "energy_above_hull_meV_per_atom": 77, "magnetic_order": "ferromagnetic"}, "notes_on_the_results": {"notes": ["Within 1.5 eV of the Fermi level the density of states, per eV and atom and averaged over about 0.1 eV, is highest (2.03) at −1.15 eV. Within 1.5 eV of the Fermi level it is lowest (0.36) at +1.30 eV."]}, "run_times": {"this_property": ["Our DFT code, r²SCAN single point with density of states (12 atoms, 10×10×10 k-mesh, 19×19×19 k-mesh for the density of states, spin-polarised): 8.7 min on 16 vCPUs (Intel Xeon)."]}}